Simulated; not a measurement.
{"formula": "MnRh3", "space_group": "Pmmn", "property": "electric field gradients and quadrupole couplings", "method": {"name": "r²SCAN", "program": "dft", "known_error": "In our tests on 74 crystals, none a known magnet or with a U, 83 quadrupole couplings lay typically 10% from the measured ones, but small ones can be far off, and in four salts with nearly degenerate d orbitals Fe's Mössbauer splittings were mostly 1.6 to 3 times too large."}, "notes": ["The gradients are for atoms at rest. Vzz is the tensor's principal value of largest size. A coupling is the size of eQVzz/h, for the isotope's tabulated quadrupole moment Q (Stone, IAEA, INDC(NDS)-0833, 2021). A site's number counts its element's sites in the structure's order.", "The gradients are those of the magnetic state, whose order, uneven filling of the orbitals or slight distortion can give a site a gradient or an asymmetry that the structure's symmetry forbids. Where it makes a site's atoms differ, the largest is given. An NQR line leaves out the hyperfine field of that order, which would split it.", "The remaining notes are on the crystal's structure and ground state.", "r²SCAN can give a metal moments that are too large, or that the real one lacks, and can choose the wrong order."], "caution": "Some of these results are doubtful; see the notes after them.", "values": {"sites": {"Mn": {"Vzz_1e21_V_per_m2": 0.2, "asymmetry": 0.29, "Vzz_axis": "along c", "isotope": "55Mn", "quadrupole_coupling_size_MHz": 1.62, "highest_NQR_line_MHz": 0.478}, "Rh1": {"Vzz_1e21_V_per_m2": -1.61, "asymmetry": 0.2}, "Rh2": {"Vzz_1e21_V_per_m2": -0.59, "asymmetry": 0.73}}}, "structure": {"origin_choice": 2, "cell": {"a": 4.357, "b": 5.407, "c": 4.672}, "sites": [["Mn", "2a", 0.25, 0.25, 0.1683], ["Rh", "2b", 0.25, 0.75, 0.1664], ["Rh", "4e", 0.25, 0.0004, 0.6665]], "relaxed_in": "r²SCAN", "starting_structure": "a calculated one from the Alexandria database"}, "ground_state": {"method": "r²SCAN", "program": "dft", "energy_above_hull_meV_per_atom": 31, "magnetic_order": "antiferromagnetic"}, "notes_on_the_results": {"notes": ["By Löwdin's projections, Mn's d orbitals hold 5.51 electrons, and dxy + dx²−y² − (dxz + dyz)/2 − dz² is 0.00, with z along the axis of Vzz. These counts move charge from anions to cations, so they compare only between sites with like neighbours, and to about 0.03 electron. A positive imbalance makes Vzz more positive, but uneven p orbitals, which aren't counted, often outweigh it.", "At Rh1 and Rh2, a coarser mesh of k-points may change the gradient by up to a quarter, or by 0.04 × 10²¹ V/m² where it is small.", "The remaining notes are on the crystal's structure and ground state.", "Another structure of this formula, one built by analogy with a form of CrRh₃, in space group Pm-3m, lies 25 meV per atom below the crystal."]}, "run_times": {"this_property": ["r²SCAN single point with electric field gradients, 2 runs (16 atoms, spin-polarised): 63 s (392 k-points) and 99 s (880 k-points) on 16 vCPUs (Intel Xeon).", "r²SCAN single point (16 atoms, 448 k-points, spin-polarised): 94 s on 16 vCPUs (Intel Xeon).", "Together these used 68 vCPU-minutes."]}}